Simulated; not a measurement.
{"material": "amorphous Ge₄₈Se₂₇Te₂₅", "nominal_atomic_percent": {"Ge": 48.0, "Se": 27.0, "Te": 25.0}, "how_its_cells_were_made": "A learned potential (a NEP) cooled 6 melts of about 100 atoms (starting temperature 1200 K) at 0.7 K/ps, under 0.3 GPa, and another, PET-MAD, annealed them. VASP, in r²SCAN+rVV10 without spin, then relaxed each glass's atoms and volume at 0 K. The melts were cooled under a load, which was chosen to bring six trial glasses near their measured densities. So fast a quench leaves more disorder than a real glass has, and the composition may really crystallise or unmix.", "cell": "Number 5 of 6. One cell's values scatter about the glass's.", "atoms_in_the_cell": {"Ge": 48, "Se": 27, "Te": 25}, "structure": {"method": "A learned potential's quench, last relaxed in r²SCAN+rVV10 by our DFT code.", "cubic_cell_side_angstrom": 14.094, "positions_angstrom": {"Ge": [[1.75, 11.2, 12.89], [5.38, 4.1, 0.74], [11.95, 12.16, 5.65], [12.29, 0.13, 12.71], [4.36, 12.6, 9.92], [10.68, 2.04, 9.41], [7.82, 13.27, 9.12], [11.27, 5.94, 4.55], [4.85, 10.25, 3.47], [4.57, 3.23, 7.5], [2.79, 8.2, 0.39], [0.62, 11.95, 1.78], [7.1, 9.85, 9.31], [9.92, 7.63, 8.04], [12.54, 12.67, 2.67], [8.83, 3.91, 2.06], [6.69, 9.81, 0.96], [0.98, 10.42, 10.49], [7.71, 11.6, 5.1], [1.51, 14.03, 11.09], [6.32, 8.11, 11.14], [2.43, 1.83, 1.53], [1.84, 5.41, 5.94], [0.01, 6.5, 12.04], [2.58, 10.88, 6.92], [13.29, 4.61, 1.5], [12.17, 4.65, 6.76], [6.41, 10.95, 7.09], [8.44, 0.81, 4.09], [11.56, 12.65, 9.66], [13.69, 4.29, 10.61], [7.89, 1.78, 12.62], [10.75, 5.89, 9.78], [4.15, 0.03, 2.58], [0.95, 8.89, 3.87], [6.44, 5.45, 8.58], [6.86, 4.61, 12.22], [11.52, 6.28, 0.57], [8.27, 7.21, 1.01], [4.21, 2.75, 12.92], [5.25, 3.0, 4.15], [10.02, 11.86, 14.03], [3.45, 5.74, 11.0], [1.42, 2.99, 5.04], [0.89, 2.79, 8.98], [4.95, 12.89, 0.45], [8.74, 4.87, 5.31], [13.41, 8.93, 7.97]], "Se": [[4.95, 3.61, 10.77], [0.47, 2.11, 2.94], [1.21, 13.28, 14.01], [7.22, 12.2, 0.88], [2.43, 4.54, 8.3], [7.36, 5.37, 3.27], [6.35, 13.41, 4.23], [10.47, 7.72, 2.15], [4.67, 7.07, 9.28], [13.04, 13.97, 4.58], [11.59, 3.41, 11.43], [1.58, 7.99, 11.02], [3.36, 3.99, 2.16], [11.8, 10.67, 3.79], [5.54, 13.16, 7.73], [4.13, 10.87, 13.41], [9.39, 5.03, 14.04], [6.59, 11.75, 10.83], [2.51, 1.04, 9.17], [13.27, 0.42, 10.26], [11.0, 13.81, 1.34], [13.21, 5.84, 8.66], [1.39, 8.64, 6.51], [10.12, 4.08, 7.99], [3.32, 10.35, 9.36], [4.65, 9.65, 6.03], [7.92, 6.2, 10.57]], "Te": [[7.88, 1.95, 9.8], [7.41, 2.49, 6.03], [10.95, 3.26, 3.32], [7.45, 1.77, 1.64], [13.44, 11.71, 7.77], [7.8, 9.45, 3.63], [2.46, 12.24, 3.61], [5.07, 6.49, 13.33], [11.77, 7.63, 12.38], [4.57, 5.28, 5.63], [1.34, 5.78, 0.08], [7.61, 7.13, 6.76], [9.57, 12.85, 6.48], [12.23, 11.49, 12.1], [1.61, 2.36, 12.71], [9.55, 13.74, 12.11], [5.43, 0.45, 12.44], [8.53, 9.08, 13.1], [0.33, 9.63, 0.62], [11.5, 8.41, 6.09], [3.43, 1.41, 5.64], [3.41, 7.9, 3.06], [13.87, 6.25, 3.6], [13.51, 2.24, 6.84], [9.74, 9.88, 9.43]]}}, "density": {"method": "The volume that VASP's r²SCAN+rVV10 gave after the learned potential's quench.", "known_error": "It was about 4% under the measured density in 32 chalcogenide glasses and films.", "g_per_cm3": 5.22}, "thermal_conductivity": {"method": "Calculated by the harmonic theory of Allen and Feldman, in r²SCAN+rVV10 without spin, by our plane-wave PAW DFT code. That relaxed the cell's atoms again at its volume, to 0.003 eV/Å, and found its force constants by perturbation theory, at 300 eV and Γ. They were interpolated to 4×4×4 wavevectors. The long-ranged forces of the Born charges are left out in this cell, where the filled and empty levels at that k-point, which may be a defect's, lie within 0.5 eV, and the levels there are smeared by 0.05 eV. A mode's diffusivity sums its couplings to the others by the heat flux, and we gave that sum's delta function a Gaussian's standard deviation of 0.36 meV, which is four spacings of the lower half of the modes. The modes have Bose–Einstein statistics, and the structure is frozen at every temperature. Anharmonicity, the long free paths of sound waves, any electrons' heat and a film's interfaces are left out.", "known_error": "It usually reads low, and it failed its check on changes. For about 35 chalcogenide glasses and films at room temperature, it gave a median of about 0.75 of the measured value, and 0.6 to 1.15 for eight in ten. Most bulk selenides read about 0.7, as did Ge₂Sb₂Te₅, the best-measured film, while one laboratory's films and two Te-rich glasses mostly read high. It followed the changes among bulk Ge–Ga–Se glasses, but among like tellurides it did worse than assuming none. Other temperatures are unchecked, and many such glasses soften or crystallise below 600 K.", "cautions": ["Some of these results are doubtful; see the notes after them."], "at_300_k_w_per_m_k": 0.197, "along_x_y_and_z_at_300_k_w_per_m_k": [0.196, 0.174, 0.222], "by_temperature_w_per_m_k": {"100 K": 0.18, "150 K": 0.19, "200 K": 0.194, "250 K": 0.196, "300 K": 0.197, "400 K": 0.198, "500 K": 0.199, "600 K": 0.199}, "notes_on_the_results": {"cautions": ["In this cell, some interpolated modes away from Γ are imaginary, and are left out."]}}, "run_times": ["r²SCAN+rVV10 relaxation, perturbation theory and Allen–Feldman sums in our DFT code (100 atoms): 1,058 s on 16 vCPUs (AMD EPYC)."]}